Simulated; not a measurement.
{"title": "The residual resistivity of IrSi (MnP type) with O between the sites, 12.0 for each 100 of all its sites", "composition, at.%": {"Si": 44.6, "Ir": 44.6, "O": 10.7}, "the perfect crystal": "IrSi (MnP type), Pnma (62)", "series": ["The residual resistivity of IrSi (MnP type) with O between the sites", "The residual resistivity of IrSi (MnP type) with defects, about 12 for each 100 of all the crystal's sites", "The residual resistivity of conductors with O between the sites, about 12 for each 100 of all the crystal's sites"], "method": "The Kubo–Greenwood formula, summed by our own script on the levels and velocities of plane-wave PAW DFT in VASP 6.6.1, in r²SCAN, PBEsol and LDA, all on structures that PBEsol relaxed at 520 eV on 2×2×2 k-points. Each method has one self-consistent run on each cell, on 8 other inequivalent k-points, at 400 eV, with a Gaussian smearing of 0.1 eV and the PBE PAW datasets O, Si and Ir. The runs have no spin, and no moments were tried. A periodic cell conducts perfectly by itself, so each one's conductivity, as a mean over directions, was summed with an added scattering rate η of 0.1 to 0.5 eV (a Lorentzian's half width), and fitted to 1/(ρ + aη) + cη. The result is the cells' mean ρ, and the extrapolation is our own. The atoms are at rest, so it leaves out phonons, as well as grain boundaries, surfaces, spin–orbit coupling and localisation beyond the cell.", "structures found by": "Three supercells of different shapes each had 100 Si and 100 Ir sites. In each, 24 O atoms were put at random, but at least 2.45 Å apart, on images of one place. That place is the lowest that the learned potential PET-MAD found for a lone one, by relaxing it from 8 holes and points between neighbours. Each cell was shaken and relaxed on PET-MAD, and PBEsol then relaxed its atoms and its cell. The disorder is frozen in, and wasn't annealed. We didn't calculate whether the crystal would hold so much, or would hold it in this form, so a real film may instead have other defects, clusters or a second phase.", "our tests": "We compared about 680 of our results with about 3 defects for each 100 sites, in PBEsol, with the dilute limit by another method and program, which they needn't match exactly. In hosts with ample carriers, about 530 defects with no spin gave a median of 0.99 times that limit, with four fifths between 0.78 and 1.22 times, and all between 0.3 and 2.5. Another 70 weak scatterers, whose limit is under 5 µΩ·cm, gave 0.8 to 2.3 times, and 34 that were run with spin 0.2 to 1.9. In semimetals and other hosts with few carriers, 46 gave 0.1 to 3.3 times. That leaves out the cases that we call unresolved and ten whose guests lay in another place, and no larger amount was compared. The functionals share these errors, so their spread is no bound on them.", "lab check": "This method narrowly passed its lab check on crystals. r²SCAN (or PBEsol, for three with moments) was off by a factor of 1.32 on average, where our limit for passing is 1.35, against the measured residual resistivities of 21 crystals with 2 to 26% of vacancies or solutes. It gave 0.6 to 1.3 times the measured value, but 3.5 times for one nitride whose perfect crystal is unstable. It put in the right order all ten pairs that differ only in amount, and whose measured values differ by over 20%. None had interstitials or exchanged atoms, and none was of NiAl, TiN, Ru, Mo, Rh or Ir.", "doubts": ["Some of these results are doubtful; see the notes after them."], "results": {"r²SCAN": {"the residual resistivity, in µΩ·cm": 473, "the same from each cell alone, µΩ·cm": [523, 443, 452], "the same from η of 0.2 to 0.6 eV, µΩ·cm": 460, "the same for the perfect crystal, which should give zero, µΩ·cm": 1.8, "states at the Fermi level, per eV and atom": 0.24, "the perfect crystal's states there": 0.32}, "PBEsol": {"the residual resistivity, in µΩ·cm": 422, "the same from each cell alone, µΩ·cm": [461, 398, 406], "the same from η of 0.2 to 0.6 eV, µΩ·cm": 412, "the same for the perfect crystal, which should give zero, µΩ·cm": 2.3, "states at the Fermi level, per eV and atom": 0.26, "the perfect crystal's states there": 0.36}, "LDA": {"the residual resistivity, in µΩ·cm": 417, "the same from each cell alone, µΩ·cm": [456, 394, 402], "the same from η of 0.2 to 0.6 eV, µΩ·cm": 408, "the same for the perfect crystal, which should give zero, µΩ·cm": 2.3, "states at the Fermi level, per eV and atom": 0.26, "the perfect crystal's states there": 0.36}}, "the methods' range, as % of their mean": 13, "the resistivity over the number of defects for each 100 of all the sites, µΩ·cm": {"r²SCAN": 39, "PBEsol": 35, "LDA": 35}, "each element's rough share of the states at the Fermi level within the atoms' spheres, in r²SCAN, %": {"Si": 10, "Ir": 83, "O": 7}, "the relaxed cells, in PBEsol": {"density, g/cm³": 12.0, "the perfect crystal's density, g/cm³": 13.0, "swelling over the perfect crystal with as many sites, % by volume (unsure by 0.5 points or more)": 10.6, "a guest's mean number of host atoms within 1.25 times its distance from the second nearest": {"Si": 1.4, "Ir": 2.9}, "the largest principal strain of any cell against the perfect crystal, at equal volumes, % (unsure by up to 2 points)": 3.8, "rms move of the atoms from their sites, Å": 0.3, "shortest and typical distance from an atom of the first element to the nearest of the second, Å": {"O–O": [2.95, 3.67], "O–Ir": [2.06, 2.13], "O–Si": [1.65, 1.68], "Ir–Ir": [2.62, 2.8], "Ir–Si": [2.23, 2.34], "Si–Si": [2.44, 2.68]}}, "the first cell": {"vectors, Å": [[-5.616, -3.43, 12.911], [-5.568, 13.841, 0.053], [-11.07, -6.919, -6.399]], "atoms, Å": [["O", -10.72, -0.87, 0.25], ["O", -14.27, 0.73, -2.69], ["O", -13.29, -7.93, 2.66], ["O", -16.4, -3.96, 7.34], ["O", -13.45, 2.65, 9.33], ["O", -11.55, 4.42, 6.09], ["O", -3.41, 0.63, 3.82], ["O", -8.81, 1.14, 10.26], ["O", -14.04, -2.54, -2.77], ["O", -17.18, 0.93, 6.23], ["O", -11.46, 7.89, 6.15], ["O", -5.35, 2.29, 6.94], ["O", -7.83, 9.46, 2.64], ["O", -6.14, 4.41, -0.49], ["O", -8.89, -2.8, 10.27], ["O", -13.69, 6.2, 9.34], ["O", -8.8, 0.6, 3.71], ["O", -15.99, -0.84, 0.63], ["O", -11.68, -5.92, 5.97], ["O", -16.99, 4.3, 6.4], ["O", -14.32, 4.51, 3.73], ["O", -8.92, -2.41, -2.76], ["O", -8.03, 6.24, 9.14], ["O", -11.46, 7.77, -0.77], ["Si", -10.6, -2.65, -2.69], ["Si", -12.31, -4.3, 9.1], ["Si", -7.46, -2.48, -0.39], ["Si", -14.7, -4.26, 7.09], ["Si", -10.08, 1.09, -2.94], ["Si", -12.16, -0.83, 9.25], ["Si", -7.21, 0.96, -0.42], ["Si", -14.82, -0.82, 6.7], ["Si", -15.62, 0.9, 3.68], ["Si", -12.09, 2.66, 2.91], ["Si", -12.71, 0.79, 6.0], ["Si", -14.87, 2.57, 0.4], ["Si", -9.87, 4.24, -2.64], ["Si", -11.81, 2.77, 9.01], ["Si", -7.81, 4.39, -0.56], ["Si", -14.75, 2.51, 6.94], ["Si", -15.97, 4.33, 3.75], ["Si", -11.99, 6.12, 2.53], ["Si", -13.21, 4.44, 5.84], ["Si", -14.99, 6.02, 0.57], ["Si", -10.23, 7.89, -2.25], ["Si", -12.05, 6.28, 9.64], ["Si", -7.35, 7.87, -0.1], ["Si", -14.88, 6.29, 6.89], ["Si", -10.06, -5.84, 3.57], ["Si", -12.24, 9.62, 2.83], ["Si", -13.13, 8.02, 6.11], ["Si", -9.37, -4.27, 0.43], ["Si", -10.19, -6.01, 10.1], ["Si", -12.21, 9.58, 9.48], ["Si", -7.18, 11.28, -0.27], ["Si", -9.52, -4.13, 6.83], ["Si", -10.18, -2.58, 3.56], ["Si", -6.71, -1.0, 2.78], ["Si", -7.32, -2.67, 6.12], ["Si", -9.07, -0.75, 0.5], ["Si", -10.57, -2.72, 10.16], ["Si", -6.69, -1.02, 9.34], ["Si", -1.78, 0.81, -0.32], ["Si", -9.38, -0.99, 6.8], ["Si", -10.47, 0.73, 3.78], ["Si", -6.46, 2.7, 2.58], ["Si", -7.31, 0.56, 6.01], ["Si", -9.37, 2.62, 0.37], ["Si", -10.48, 0.97, 10.19], ["Si", -6.74, 2.44, 9.17], ["Si", -7.25, 0.82, 12.44], ["Si", -9.3, 2.38, 6.91], ["Si", -10.04, 4.28, 3.66], ["Si", -6.66, 5.95, 2.95], ["Si", -7.54, 4.34, 5.94], ["Si", -9.6, 6.08, 0.65], ["Si", -10.18, 4.6, 10.21], ["Si", -17.41, -0.79, 2.77], ["Si", -18.35, -2.36, 6.05], ["Si", -9.34, 6.17, 7.02], ["Si", -10.17, 7.96, 3.68], ["Si", -6.14, 9.54, 2.69], ["Si", -7.38, 7.94, 6.1], ["Si", -9.45, 9.75, 0.63], ["Si", -10.28, 7.93, 10.52], ["Si", -17.71, 2.55, 2.94], ["Si", -18.84, 0.92, 6.27], ["Si", -9.47, 9.65, 6.83], ["Si", -4.55, -2.52, 3.54], ["Si", -17.67, 6.05, -3.41], ["Si", -18.32, 4.22, -0.27], ["Si", -3.86, -0.88, 0.34], ["Si", -4.58, -2.68, 10.12], ["Si", -17.18, 6.07, 2.53], ["Si", -18.64, 4.27, 6.29], ["Si", -3.83, -1.05, 6.86], ["Si", -5.08, 0.76, 3.77], ["Si", -12.16, -4.64, -3.53], ["Si", -12.89, -6.21, -0.3], ["Si", -3.82, 2.57, 0.73], ["Si", -15.67, -6.18, 3.66], ["Si", -12.22, -4.37, 2.9], ["Si", -13.36, -6.15, 5.89], ["Si", -14.77, -4.35, 0.6], ["Si", -4.65, 4.4, 3.64], ["Si", -11.88, -0.85, -4.14], ["Si", -12.89, -2.76, -0.27], ["Si", -3.76, 6.23, 0.2], ["Si", -15.82, -2.68, 3.84], ["Si", -12.21, -0.9, 2.76], ["Si", -12.97, -2.52, 6.03], ["Si", -14.32, -0.88, 0.88], ["Si", -15.95, 0.73, -2.61], ["Si", -12.18, 2.77, -3.48], ["Si", -12.87, 1.05, -0.28], ["Si", -14.91, 2.56, -5.79], ["Si", -15.72, 4.39, -2.6], ["Si", -12.23, 6.02, -3.48], ["Si", -12.87, 4.22, -0.35], ["Si", -20.49, 2.69, 7.14], ["Si", -10.0, -6.08, -2.66], ["Si", -12.18, 9.48, -3.4], ["Si", -13.22, 7.7, -0.53], ["Si", -14.99, -7.97, 6.88], ["Ir", -11.17, -6.27, 8.04], ["Ir", -11.17, -0.6, -1.88], ["Ir", -13.97, -6.23, 8.13], ["Ir", -8.37, -0.5, -1.86], ["Ir", -11.11, -2.54, 7.81], ["Ir", -11.2, 2.58, -1.22], ["Ir", -13.86, -2.37, 8.33], ["Ir", -8.38, 2.5, -1.97], ["Ir", -11.1, 1.07, 1.5], ["Ir", -16.62, 2.55, 4.98], ["Ir", -13.86, 1.1, 2.03], ["Ir", -13.79, 2.39, 4.71], ["Ir", -11.03, 0.8, 7.81], ["Ir", -11.16, 5.58, -1.25], ["Ir", -13.83, 0.66, 8.17], ["Ir", -8.48, 6.42, -1.47], ["Ir", -11.02, 4.17, 1.38], ["Ir", -16.7, 6.24, 4.8], ["Ir", -13.79, 4.25, 1.74], ["Ir", -13.88, 6.47, 4.63], ["Ir", -11.15, 4.84, 8.12], ["Ir", -11.28, 9.96, -1.19], ["Ir", -14.0, 4.44, 8.0], ["Ir", -8.5, 9.55, -1.45], ["Ir", -10.99, 8.13, 1.49], ["Ir", -11.23, -4.0, 5.11], ["Ir", -13.8, 7.77, 1.82], ["Ir", -8.42, -4.21, 4.5], ["Ir", -11.13, 7.91, 8.27], ["Ir", -5.64, -1.06, -1.29], ["Ir", -13.99, 8.19, 8.27], ["Ir", -8.45, -4.73, 11.07], ["Ir", -5.6, -2.52, 1.35], ["Ir", -11.17, -1.09, 5.19], ["Ir", -8.42, -2.62, 1.87], ["Ir", -8.41, -1.32, 4.52], ["Ir", -5.49, -2.64, 7.84], ["Ir", -5.55, 2.49, -1.47], ["Ir", -8.28, -2.62, 8.26], ["Ir", -8.43, -0.88, 11.45], ["Ir", -5.5, 0.7, 1.39], ["Ir", -11.01, 2.51, 5.08], ["Ir", -8.28, 1.12, 1.67], ["Ir", -8.25, 2.48, 4.79], ["Ir", -5.5, 0.31, 7.82], ["Ir", -11.22, 2.97, 11.5], ["Ir", -8.26, 0.57, 8.2], ["Ir", -8.42, 3.17, 10.92], ["Ir", -5.44, 4.57, 1.5], ["Ir", -11.1, 6.11, 4.69], ["Ir", -8.27, 4.38, 1.91], ["Ir", -8.4, 6.25, 4.83], ["Ir", -16.83, -2.69, 1.62], ["Ir", -11.32, 6.0, 11.91], ["Ir", -8.48, 4.15, 8.12], ["Ir", -19.61, -0.72, 4.8], ["Ir", -5.47, 7.63, 1.43], ["Ir", -11.2, 9.83, 5.05], ["Ir", -8.28, 7.43, 2.07], ["Ir", -8.45, 9.57, 4.72], ["Ir", -16.66, 1.12, 1.4], ["Ir", -11.23, 9.76, 11.77], ["Ir", -8.42, 8.15, 8.3], ["Ir", -19.47, 2.62, 4.75], ["Ir", -5.55, 11.46, 1.46], ["Ir", -5.67, -1.1, 5.15], ["Ir", -8.33, 11.56, 1.93], ["Ir", -2.83, -1.25, 4.7], ["Ir", -16.58, 4.1, 1.34], ["Ir", -16.71, -7.86, 5.09], ["Ir", -19.37, 4.01, 1.99], ["Ir", -13.87, -8.06, 4.7], ["Ir", -11.02, -6.17, -4.99], ["Ir", -5.6, 2.71, 4.81], ["Ir", -2.72, 0.66, 1.84], ["Ir", -13.9, -4.47, -1.49], ["Ir", -11.07, -5.85, 1.32], ["Ir", -16.82, -4.62, 4.91], ["Ir", -13.88, -5.93, 2.0], ["Ir", -14.05, -4.24, 4.71], ["Ir", -11.12, -3.16, -4.99], ["Ir", -5.64, 5.92, 5.11], ["Ir", -2.72, 4.66, 1.49], ["Ir", -13.72, -0.87, -1.32], ["Ir", -11.22, -2.8, 1.43], ["Ir", -16.72, -0.9, 5.01], ["Ir", -14.0, -2.8, 2.17], ["Ir", -13.93, -0.77, 4.49], ["Ir", -16.6, -1.85, 7.81], ["Ir", -16.7, 2.57, -1.3], ["Ir", -13.68, 0.79, -4.73], ["Ir", -13.97, 2.8, -1.84], ["Ir", -16.54, 1.02, 8.23], ["Ir", -16.69, 6.14, -1.17], ["Ir", -13.88, 4.33, -4.39], ["Ir", -13.92, 5.83, -1.82], ["Ir", -16.62, 4.3, 8.49], ["Ir", -11.16, -4.46, -1.29], ["Ir", -13.83, 7.84, -4.34], ["Ir", -8.39, -4.32, -1.74]]}, "notes_on_the_results": {"doubts": ["Above about 300 µΩ·cm, localisation and the functionals' too small gaps matter, so the true value may be far higher.", "In our other runs, in r²SCAN and PBEsol, this crystal distorted throughout a point defect's cell, so part of the value may come from the host's own distortion.", "A cell changed its shape by 4%, which a film's surroundings might not allow."]}, "run_times": ["relaxations with the learned potential PET-MAD, and not DFT, 5 runs (57 to 224 atoms): 49 to 2,401 s each on 4 vCPUs (AMD EPYC, Intel Xeon).", "PBEsol relaxation, in VASP, 8 runs (200 to 224 atoms): 1,199 to 10,707 s each on 32 vCPUs (AMD EPYC, Intel Xeon).", "r²SCAN single point with optical matrix elements, in VASP, 6 runs (200 to 224 atoms): 2,003 to 5,014 s each on 32 vCPUs (AMD EPYC).", "PBEsol single point with optical matrix elements, in VASP, 6 runs (200 to 224 atoms): 1,129 to 2,657 s each on 32 vCPUs (AMD EPYC, Intel Xeon).", "LDA single point with optical matrix elements, in VASP, 6 runs (200 to 224 atoms): 1,494 to 2,563 s each on 32 vCPUs (AMD EPYC, Intel Xeon)."]}